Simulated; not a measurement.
{"formula": "Nb3Ru4Zn", "space_group": "P4/mmm", "property": "relaxed structure and formation energy", "method": {"name": "r²SCAN", "program": "dft", "known_error": "On alloys and other crystals with few anions or none in our tests, it missed measured formation enthalpies by 0.05 eV per atom and volumes by 1.5% on average. Its competing phases and elements may have used any of our builds. Put on one zero, their energies agreed within 0.13 meV per atom in nine of ten, but about one magnetic run in fifty ended in another state."}, "notes": ["A learned potential took the relaxation's first steps, and DFT finished it. No distortion of lower symmetry was looked for, except any that an order of spins or orbitals brings, so the crystal may be unstable against one.", "The hull is built from a list of measured and predicted phases of these elements, in the same method. Most of those were relaxed by a learned potential and then loosely by DFT, which in a few left the potential's cell as it was.", "In our tests the cohesive energies of 22 transition metals missed by 0.4 eV per atom on average, and a compound carries its elements' errors in proportion.", "The states at the Fermi level are averaged over about 0.1 eV.", "A label such as Nb1 counts that element's sites, in the structure's order.", "The formation energy is relative to bcc Nb, hcp Ru and hcp Zn."], "structure": {"cell": {"a": 4.409, "c": 6.226}, "sites": [["Nb", "1a", 0, 0, 0], ["Nb", "1b", 0, 0, 0.5], ["Nb", "1c", 0.5, 0.5, 0], ["Ru", "4i", 0, 0.5, 0.2523], ["Zn", "1d", 0.5, 0.5, 0.5]], "relaxed_in": "r²SCAN", "before_relaxation": {"source": "a calculated one from the Alexandria database", "space_group": "P4/mmm", "cell": {"a": 4.455, "c": 6.254}, "sites": [["Nb", "1a", 0, 0, 0], ["Nb", "1b", 0, 0, 0.5], ["Nb", "1c", 0.5, 0.5, 0], ["Ru", "4i", 0, 0.5, 0.2521], ["Zn", "1d", 0.5, 0.5, 0.5]]}}, "values": {"formation_energy_eV_per_atom": -0.349, "energy_above_hull_meV_per_atom": 13, "cohesive_energy_eV_per_atom": 6.09, "band_gap_eV": 0.0, "states_at_fermi_level_per_eV_per_atom": 0.4, "unenhanced_sommerfeld_coefficient_mJ_per_K2_per_mol_of_atoms": 0.95, "density_g_per_cm3": 10.27, "volume_Å3_per_atom": 15.13, "magnetic_order": "none", "dimensions_of_bonding": 3, "is_polar": false, "nearest_neighbours_Å": {"Nb–Ru": 2.69, "Ru–Zn": 2.69}, "neighbours": {"Nb1": "8 Ru at 2.71 Å and 6 Nb (2 at 3.11 and 4 at 3.12 Å)", "Nb2": "8 Ru at 2.69 Å, 2 Nb at 3.11 Å and 4 Zn at 3.12 Å", "Nb3": "8 Ru at 2.71 Å, 2 Zn at 3.11 Å and 4 Nb at 3.12 Å", "Ru": "6 Nb (2 at 2.69 and 4 at 2.71 Å), 2 Zn at 2.69 Å and 6 Ru (1 at 3.08, 4 at 3.12 and 1 at 3.14 Å)", "Zn": "8 Ru at 2.69 Å and 6 Nb (2 at 3.11 and 4 at 3.12 Å)"}, "lowest_mixture_of_other_formulas": [{"formula": "Nb2Ru3Zn", "space_group": "Cmmm", "share_of_atoms": 0.75, "formation_energy_eV_per_atom": -0.348, "structure_is_from": "Alexandria"}, {"formula": "NbRu", "space_group": "Immm", "share_of_atoms": 0.25, "formation_energy_eV_per_atom": -0.309, "structure_is_by_analogy": true}], "energy_above_that_mixture_meV_per_atom": -11}, "notes_on_the_results": {"notes": ["The crystal lies 13 meV per atom above another structure of this formula, one built by analogy with a form of MgNb₃Ru₄, in space group I4/mmm. That structure has a formation energy of −0.362 eV per atom and 15.1 Å³ per atom, and is listed with 8 atoms in its primitive cell. On its own mesh of k-points, that structure's gap is zero in r²SCAN.", "The relaxed crystal is itself among the listed phases, one from Alexandria.", "No lower state came from starting with parallel or opposed spins."]}, "run_times": {"relaxation_and_ground_state": ["The learned potential PET-MAD, first guess at the structure, which DFT may not use (8 atoms): 10 s on 4 vCPUs (Intel Xeon).", "r²SCAN single point, 11 runs: from 7 s (8 atoms, 72 k-points, spin-polarised) to 38 s (16 atoms, 128 k-points, spin-polarised, light settings) on 4 vCPUs, summing to 2.8 min.", "r²SCAN relaxation, 2 runs (8 atoms): 11 s (720 k-points, 4 steps) and 22 s (294 k-points, 5 steps) on 4 vCPUs.", "r²SCAN single point with band energies (8 atoms, 392 k-points, bands at 186 k-points): 13 s on 4 vCPUs (AMD EPYC).", "Together these used 15 vCPU-minutes."]}}